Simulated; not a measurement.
{"formula": "HfS2", "space_group": "R-3m", "property": "electronic permittivity and Born charges", "method": {"name": "HSE06 perturbation theory, with the ions held, on the structure from r²SCAN+rVV10", "program": "dft", "known_error": "In our tests of HSE06 on 19 crystals without moments, the electronic permittivity was typically 2% from the measured one, and at worst 35% too low."}, "notes": ["Those differ slightly, which adds to the error of any difference between the runs, and can by itself fail a check.", "The indices and the reflectance, at normal incidence, hold well below the gap and above the vibrations, and the polarisability is by Clausius and Mossotti's relation. A single permittivity is a mean over directions, and the single index and the reflectance follow from the mean electronic permittivity. The principal indices are listed lowest first, and the birefringence is their spread.", "Tensors have x along a and y in the plane of a and b, and a Born tensor is that of the atom at its site's listed position, with a row for each direction of the field. An element's sites are numbered in the structure's order.", "The structure's stability wasn't tested in HSE06.", "The values leave out spin–orbit coupling.", "The remaining notes are on the crystal's structure and ground state.", "The gap in r²SCAN+rVV10 is typically 20 to 30% too narrow, by our tests."], "caution": "Some of these results are doubtful; see the notes after them.", "structure": {"cell": {"a": 3.632, "c": 35.655}, "sites": [["Hf", "6c", 0, 0, 0.0824], ["S", "6c", 0, 0, 0.2106], ["S", "6c", 0, 0, 0.3755]], "relaxed_in": "r²SCAN+rVV10", "starting_structure": "a calculated one from the Alexandria database"}, "values": {"electronic_permittivity": 6.77, "refractive_index": 2.6, "principal_refractive_indices": [2.101, 2.82, 2.82], "birefringence": 0.719, "reflectance_below_the_gap": 0.198, "electronic_polarisability_Å3_per_formula_unit": 10.7, "electronic_permittivity_tensor": [[7.95, 0, 0], [0, 7.95, 0], [0, 0, 4.41]], "born_charges_e": [{"site": "Hf", "mean": 4.89, "tensor": [[6.37, 0, 0], [0, 6.37, 0], [0, 0, 1.94]]}, {"site": "S1", "mean": -2.46, "tensor": [[-3.19, 0, 0], [0, -3.19, 0], [0, 0, -0.99]]}, {"site": "S2", "mean": -2.44, "tensor": [[-3.18, 0, 0], [0, -3.18, 0], [0, 0, -0.95]]}]}, "measured": ["Measured on HfS2 (P-3m1): electronic permittivity 6.2 (in the basal plane).", "Measured on HfS2 (P-3m1): electronic permittivity 6.3 (in the basal plane, FTIR micro-reflectance).", "Measured on HfS2 (P-3m1): refractive index 2.49."], "ground_state": {"method": "r²SCAN+rVV10", "program": "dft", "energy_above_hull_meV_per_atom": 0, "magnetic_order": "none"}, "notes_on_the_results": {"notes": ["The field's k-mesh was a little too coarse. So HSE06's response is corrected by two thirds of the change that r²SCAN shows from that mesh to a converged one, since HSE06's electronic permittivity changed by about that share in our tests. Uncorrected, the mean electronic permittivity is 6.59.", "Where the gap without exact exchange is narrow or closed, as it is here, HSE06's electronic permittivity can be far off."]}, "run_times": {"this_property": ["HSE06 single point (6 atoms, 49 k-points): 7 s on 16 vCPUs (AMD EPYC).", "HSE06 DFPT permittivity and Born charges with their ground state (6 atoms, 49 k-points): 6.4 min on 16 vCPUs (AMD EPYC).", "r²SCAN DFPT permittivity and Born charges with their ground state (6 atoms, 49 k-points): 69 s on 4 vCPUs (AMD EPYC).", "r²SCAN DFPT permittivity and Born charges with their ground state (6 atoms, 128 k-points, 128-point k-mesh for the density and further k-points of its own for the field's response): 44 s on 4 vCPUs (AMD EPYC).", "Together these used 1.9 vCPU-hours."]}}